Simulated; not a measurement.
{"formula": "NbVO4", "space_group": "Cmm2", "property": "band gap and magnetic moments under pressure", "method": {"name": "r²SCAN+U (U = 1 eV on V), from cells of slightly less and more volume with the shape and atoms relaxed, at 0 K", "program": "dft", "known_error": "In our tests of r²SCAN on nine mostly stiff crystals without moments, the gap's dE/d ln V was on average 1.0 eV from the measured one and its dE/dP 7 meV per GPa, though a soft crystal's error per GPa can be many times that, and those tests say nothing of a magnet's slopes."}, "notes": ["The remaining notes are on the crystal's structure and ground state.", "In our tests on oxides, the gap in r²SCAN with a U missed measured ones by 0.5 eV on average, and was about as often too wide as too narrow.", "r²SCAN+U can choose the wrong magnetic order, or give one to a crystal that really has none."], "caution": "Some of these results are doubtful; see the notes after them.", "structure": {"cell": {"a": 6.504, "b": 6.677, "c": 3.077}, "sites": [["Nb", "2a", 0, 0, 0], ["V", "2b", 0, 0.5, 0.4561], ["O", "4d", 0.3003, 0, 0.9463], ["O", "4e", 0, 0.1953, 0.4558]], "relaxed_in": "r²SCAN+U (U = 1 eV on V)", "starting_structure": "a calculated one from the Materials Project"}, "values": {"gap_slope_with_pressure_meV_per_GPa": -38.2, "gap_slope_with_log_volume_eV": 7.55, "least_direct_gap_slope_with_log_volume_eV": null, "log_moment_slope_with_log_volume": 0.24, "hydrostatic_bulk_modulus_GPa": 198}, "ground_state": {"method": "r²SCAN+U", "program": "dft", "energy_above_hull_meV_per_atom": 34, "band_gap_eV": 0.85, "magnetic_order": "antiferromagnetic"}, "notes_on_the_results": {"notes": ["With 2% less and more volume (steps of 0.02 in ln V), and the shape and atoms relaxed, in the same magnetic order, the pressure changes by +4.17 and −3.73 GPa, which is a bulk modulus of 198 GPa. Each 1% of volume changes a by 0.24%, b by 0.49% and c by 0.27%.", "The r²SCAN+U gap changes by −148 meV when squeezed and by +154 meV when stretched, so dE/d ln V is 7.55 eV and dE/dP is −38.2 meV per GPa.", "The least direct gap changes by −43 meV when squeezed and by +14 meV when stretched. Those make no single slope. The squeezed side alone gives a dE/d ln V of 2.17 eV and the stretched side 0.69, and neither counts as a result.", "The integral of the spin density's size, which is 0.34 μB per atom, changes by −0.49% when squeezed and by +0.46% when stretched, so d ln m/d ln V is 0.24.", "The remaining notes are on the crystal's structure and ground state.", "The crystal lies 34 meV per atom above another structure of this formula, one from OQMD in space group C2/m."]}, "run_times": {"this_property": ["r²SCAN+U relaxation in a fixed cell, 9 runs (12 atoms, 288 k-points, spin-polarised): from 24 s (1 step) to 72 s (6 steps) on 16 vCPUs (AMD EPYC), summing to 7.4 min.", "r²SCAN+U single point with band energies, 3 runs (12 atoms, 288 k-points, bands at 70 k-points, spin-polarised): 21 to 25 s each on 16 vCPUs (AMD EPYC), summing to 67 s.", "Together these used 2.3 vCPU-hours."]}}